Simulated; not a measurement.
{"formula": "TiNiGa", "space_group": "P-6m2", "property": "optical response and colour of a metal", "method": {"name": "r²SCAN", "program": "dft", "known_error": "In our tests on 21 metals, its reflectance near 633 nm missed the measured one by 4 percentage points in the median, but by 19 to 28 in copper, TiN and AuAl₂, and in an earlier test by 38 in VN."}, "notes": ["The spectrum is that of independent particles, without local fields or spin–orbit coupling. The free electrons' damping isn't calculated, but taken as 0.1 eV. The transitions between bands are smeared by 0.1 eV, and their lifetimes, which would smooth peaks and dips, are left out.", "A reflectance is a flat surface's at normal incidence, and the colour is that of its mirror reflection in daylight. They and ε are means over polarisations. The film is free-standing and has that mean ε, and the sunlight is AM1.5G. The sphere is far smaller than the wavelength, and a value for a range is a mean over photon energy.", "These are the figures of the magnetic order that is given, and can change much with that order. The plasma energy and colour can be far off if the moments are false.", "The lowest plasmon is taken as the first energy at which ε₁ rises through zero with an ε₂ under 2, or under 5 if that zero is sharp. The strongest peak of energy loss can lie far higher. Over 8 eV ε₁ often grazes zero, so the plasmon can be many eV wide, and another zero could have counted. Its energy hasn't been tested against measurement.", "The remaining notes are on the crystal's structure and ground state.", "r²SCAN can give a metal moments that are too large, or that the real one lacks, and can choose the wrong order."], "values": {"unscreened_plasma_energy_of_free_electrons_eV": 4.01, "least_unscreened_plasma_energy_over_polarisations_eV": 3.55, "polarisation_of_plasmon_and_onset": "along c", "lowest_plasmon_eV": 14.97, "interband_onset_eV": null, "reflectance_percent": {"450 nm": 50, "550 nm": 52, "633 nm": 52, "650 nm": 52}, "permittivity_at_633_nm": {"ε1": 6.0, "ε2": 22}, "interband_ε2": {"0.5 eV": 19, "0.75 eV": 36, "1 eV": 27, "1.25 eV": 21, "1.5 eV": 24, "2 eV": 22, "3 eV": 14, "5 eV": 9.6}, "colour_CIELAB": {"L*": 77, "a*": -2, "b*": 2, "C*": 2}, "sunlight_absorbed_by_an_opaque_piece_percent": 46, "daylight_through_a_10_nm_film_percent": 21, "width_of_hyperbolic_range_eV": 0.0, "absorption_of_a_small_sphere_in_water_um2_per_um3": {"400 to 700 nm": 13, "700 to 1350 nm": 4.9}, "mean_interband_ε2_from_800_to_2500_nm": 26}, "structure": {"cell": {"a": 4.119, "c": 2.811}, "sites": [["Ti", "1a", 0, 0, 0], ["Ni", "1d", "1/3", "2/3", 0.5], ["Ga", "1f", "2/3", "1/3", 0.5]], "relaxed_in": "r²SCAN", "starting_structure": "a calculated one from the Alexandria database"}, "ground_state": {"method": "r²SCAN", "program": "dft", "energy_above_hull_meV_per_atom": 69, "magnetic_order": "ferromagnetic"}, "notes_on_the_results": {"notes": ["The free electrons' plasma energy is 4.01 eV (3.6 across c and 4.8 along c). The plasmon is given for light polarised along c, where the crystal conducts best. That polarisation's ε₁ first rises through zero at 0.63 eV, but with an ε₂ of 55 that is too damped to count as a plasmon. The lowest zero that is sharp, or has little loss, is the plasmon at 14.97 eV.", "Up to 8 eV, the mean ε₂ of the transitions between bands has local peaks of 36 at 0.8 eV, 17 at 4.4 eV and 7.9 at 7.2 eV. For light polarised along c, the ε₂ of the transitions between bands is already over 1 at 0.3 eV, the lowest energy that is looked at, so no onset is given. A clear window, in which it stays under 1 just above the plasmon, is looked for only where the plasmon lies under 5 eV.", "The absorption of a small sphere of it in water has no strong, clear peak between 0.5 and 5 eV, but rises to 55 μm² per μm³ by 5 eV. The sphere's plasmon needs ε₁ near −3.5 and a small ε₂.", "From 0.68 eV to 1.50 eV, ε₁ is negative for one polarisation and positive for another, and that is the widest of several such stretches. But to count as hyperbolic it has to be larger in size than ε₂ in both, and no such range is 0.05 eV wide. Within that stretch it comes nearest at 1.11 eV, where ε is 9.9 + 20i across c and −13 + 26i along c.", "The remaining notes are on the crystal's structure and ground state.", "The crystal lies 69 meV per atom above another structure of this formula, a measured one (COD 1522447) in space group P-62m."]}, "run_times": {"this_property": ["r²SCAN single point with independent-particle optics (3 atoms, 6,144 k-points, 47 bands, k·p interpolation between the k-points, spin-polarised): 2.6 min on 4 vCPUs (Intel Xeon)."]}}